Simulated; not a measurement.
{"formula": "LiAg4Cl7", "space_group": "Cm", "property": "Bader charges", "method": {"name": "r²SCAN, with Bader's analysis of the density", "program": "our DFT code", "known_error": "In our tests on over 100 crystals, our DFT code's and VASP's mean charges of an element differed by 0.01 e in the median, and by about 0.3 e at most, in perchlorates, where our DFT code's match a calculation with all the electrons."}, "notes": ["Sites are numbered by element in the order of the structure's list, and are given only where an element's atoms differ by 0.05 e or more.", "A Bader charge is not an oxidation state: in a salt it's usually smaller, and in an alloy it also counts how the atoms share the space.", "Our own script averages the atoms' charges, and gives any maximum of the density on a bond between two like atoms of a non-metal or metalloid to those atoms.", "Electrons between the atoms, as in an electride, count as an atom's unless the density has a maximum there.", "The remaining notes are on the crystal's structure and ground state.", "Without a U, r²SCAN can turn an insulating oxide or halide with moments into a metal.", "r²SCAN can give a metal moments that are too large, or that the real one lacks, and can choose the wrong order."], "caution": "The crystal's structure or ground state is in some doubt; see the notes after the results.", "structure": {"cell": {"a": 12.241, "b": 3.658, "c": 12.491, "beta": 104.93}, "sites": [["Li", "2a", 0, 0, 0], ["Ag", "2a", 0.1307, 0, 0.4423], ["Ag", "2a", 0.2306, 0, 0.8701], ["Ag", "2a", 0.4287, 0, 0.5984], ["Ag", "2a", 0.7982, 0, 0.1738], ["Cl", "2a", 0.0707, 0, 0.6666], ["Cl", "2a", 0.1862, 0, 0.2339], ["Cl", "2a", 0.4064, 0, 0.0945], ["Cl", "2a", 0.4866, 0, 0.3887], ["Cl", "2a", 0.6223, 0, 0.9558], ["Cl", "2a", 0.7799, 0, 0.5213], ["Cl", "2a", 0.8558, 0, 0.8246]], "relaxed_in": "r²SCAN", "starting_structure": "a calculated one from the Alexandria database"}, "values": {"mean_charges_e": {"Li": 0.92, "Ag": 0.75, "Cl": -0.56}, "charges_of_unlike_sites_e": {"Cl1": -0.52, "Cl2": -0.51, "Cl3": -0.65, "Cl4": -0.51, "Cl5": -0.68, "Cl6": -0.47, "Cl7": -0.58}, "mean_basin_volumes_Å3": {"Li": 3.8, "Ag": 18.6, "Cl": 27.4}}, "ground_state": {"method": "r²SCAN", "program": "our DFT code", "energy_above_hull_meV_per_atom": 47, "magnetic_order": "ferromagnetic", "kind_of_order_is_decided_in_this_method": false}, "notes_on_the_results": {"notes": ["The remaining notes are on the crystal's structure and ground state.", "The crystal's relaxation moved far from the starting structure.", "The magnetic order is undecided, since the lowest states are too close to rank with confidence."]}, "run_times": {"this_property": ["Our DFT code, r²SCAN single point with Bader charges (12 atoms, 384 k-points, spin-polarised): 1.8 min on 16 vCPUs (Intel Xeon)."]}}